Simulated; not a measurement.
{"formula": "AgCu2GaS4", "space_group": "Pmn2_1", "property": "band gap", "method": {"name": "HSE06, without phonons or spin–orbit coupling", "program": "dft", "known_error": "In our tests HSE06 closed several narrow gaps, of up to 0.3 eV, and an optical one of 0.75 eV. A zero can also be false where the real crystal has a lower symmetry."}, "notes": ["The calculation keeps the crystal's symmetry, so it could miss a gap that needs orbitals or charges to order, or atoms to pair."], "values": {"band_gap_eV": 0.0}, "structure": {"cell": {"a": 7.62, "b": 6.393, "c": 6.322}, "sites": [["Ag", "2a", 0, 0.161, 0], ["Cu", "4b", 0.2514, 0.3353, 0.49], ["Ga", "2a", 0, 0.8263, 0.4888], ["S", "2a", 0, 0.1722, 0.3909], ["S", "2a", 0, 0.8029, 0.8509], ["S", "4b", 0.2372, 0.6594, 0.3476]], "relaxed_in": "r²SCAN", "starting_structure": "a calculated one from the Open Quantum Materials Database"}, "ground_state": {"method": "r²SCAN", "program": "dft", "energy_above_hull_meV_per_atom": 51, "band_gap_eV": 0.0, "magnetic_order": "none"}, "run_times": {"this_property": ["HSE06 single point with band energies (16 atoms, 54 k-points, bands at 12 k-points): 2.2 min on 16 vCPUs (Intel Xeon).", "HSE06 single point (16 atoms, 54 k-points): 43 s on 16 vCPUs (AMD EPYC).", "Together these used 46 vCPU-minutes."]}}